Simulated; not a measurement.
{"formula": "Cu3TaSe4", "space_group": "P-43m", "property": "elastic stiffness", "method": {"name": "r²SCAN, from the stresses under strains of about 1% with the atoms relaxed, at 0 K", "program": "dft", "known_error": "In our tests of r²SCAN on semiconductors and insulators without moments, the bulk modulus was typically 6% from the measured one (167 crystals), and the shear modulus 4%, mostly too high (57)."}, "notes": ["The constants are the independent ones, in Voigt's notation.", "The first three moduli are a polycrystal's, as Hill's means of Reuss's and Voigt's bounds, and they give the sound speeds and the Debye temperature. The hydrostatic bulk modulus is a single crystal's, in the limit of zero pressure. The minimum conductivity is Cahill's estimate of what vibrations alone would carry in the same solid fully disordered, at high temperature, and isn't the crystal's.", "An elastically stable crystal can still have unstable vibrations.", "The values leave out spin–orbit coupling.", "The remaining notes are on the crystal's structure and ground state.", "r²SCAN puts Cu's and Ag's filled d levels too high, so such a compound's gap is typically 0.6 to 1.1 eV too narrow, and can close."], "structure": {"cell": {"a": 5.668}, "sites": [["Cu", "3c", 0, 0.5, 0.5], ["Ta", "1b", 0.5, 0.5, 0.5], ["Se", "4e", 0.2512, 0.2512, 0.2512]], "relaxed_in": "r²SCAN", "starting_structure": "a calculated one from the Materials Project"}, "values": {"bulk_modulus_GPa": 37.7, "shear_modulus_GPa": 24.4, "young_modulus_GPa": 60.2, "poisson_ratio": 0.23, "elastically_stable": true, "elastic_constants_GPa": {"C11": 80.1, "C12": 16.5, "C44": 20.4}, "density_g_per_cm3": 6.27, "hydrostatic_bulk_modulus_GPa": 37.7, "bulk_modulus_bounds_GPa": [37.7, 37.7], "shear_modulus_bounds_GPa": [23.8, 25.0], "universal_anisotropy_index": 0.24, "bulk_over_shear_modulus": 1.55, "young_moduli_along_x_y_z_GPa": [74.5, 74.5, 74.5], "linear_compressibilities_along_x_y_z_per_TPa": [8.84, 8.84, 8.84], "longitudinal_sound_speed_km_per_s": 3.35, "transverse_sound_speed_km_per_s": 1.97, "mean_sound_speed_km_per_s": 2.19, "debye_temperature_K": 230, "minimum_lattice_thermal_conductivity_W_per_m_K": 0.51}, "ground_state": {"method": "r²SCAN", "program": "dft", "energy_above_hull_meV_per_atom": 0, "magnetic_order": "none"}, "run_times": {"this_property": ["r²SCAN relaxation in a fixed cell for the elastic constants, 3 runs (8 atoms, 5×5×5 k-mesh): from 20 s (3 steps) to 79 s (5 steps) on 4 vCPUs (AMD EPYC), summing to 2.9 min."]}}